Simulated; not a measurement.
{"material": "amorphous SiO₂/largely crystalline HfO₂ with an oxide layer of 75% Y and 25% Ti", "family": "dipole layers between amorphous silica and largely crystalline hafnia", "design": {"dopant": "Ti", "codopant": "Y", "share": 75}, "added_cations_1e14_per_cm2": {"Ti": 1.81, "Y": 5.44}, "method": "Learned potentials made this structure. NEP89 quenched the two films, and PET-MAD relaxed them, and then, with every mass set to 25 u, melted the middle of the stack at 5000 K, held it at 3200 K for 4.5 ps, cooled it to 1400 K in 9 ps and then to 100 K, and relaxed it. r²SCAN at 500 eV (PAW, Γ point, dipole correction) then relaxed it for up to 12 steps, towards 0.12 eV/Å. Atoms tagged 0 stayed where the potentials put them, and those tagged 2 moved as one body. The undoped stacks' and crystalline oxides' values were calculated beforehand in the DFT code, with the same PAW files. A threshold shift is the vacuum step of a blank, which is the same stack with a layer of HfO₂, less this stack's.", "check_against_measurements": "This method missed its check: for six elements, differences between mean shifts were 0.32 V off, where 0.25 was allowed and predicting no change gives 0.44. That supports a large change's direction, and not its size. The other quantities are unchecked. Measured with Ti alone, in other stacks: about +0.25 V for 1 nm of its oxide (Maeng et al., Applied Physics Letters 96, 082905, 2010). Measured with Y alone, in other stacks: −0.14 V for 0.1 nm of its oxide, and −0.22 V for 0.7 nm (Zheng et al., IEEE Transactions on Electron Devices, 2022).", "limits": "There is no silicon channel, gate metal or fixed charge, and the layer was put at the interface by hand. The potentials have no explicit long-range electrostatics. PET-MAD's energies favour large dipoles more than r²SCAN's do, so it probably exaggerates differences between layers. The slab's free faces can set its gap. The melt's height is fixed by an assumed volume for each oxide, which the added thickness mostly repeats.", "note": "This is one small glass. Its step scatters from glass to glass by 0.6 to 1.2 V, depending on the layer, so only the mean of many is a prediction. A state's shares are as the DFT code divides it among the atoms, and another division would give other shares.", "zero_of_the_shifts": "The blank only adds HfO₂ to HfO₂, which should shift nothing, yet its vacuum step lies 0.26 ± 0.05 V from that of the stack with no layer, for an unknown cause. So the zero of these shifts is unsure by about that much, and those from the blank were mostly more negative than the measured ones. This layer's mean shift is negative from the blank and positive from the stack with no layer, so the calculation doesn't show which way it moves a threshold.", "threshold_shift_of_all_cells_V": {"mean": -0.217, "standard_error": 0.07, "cells": 128, "mean_from_the_stack_with_no_layer": 0.047}, "r2SCAN": {"vacuum_step_hafnia_less_silica_eV": 0.118, "slab_gap_eV": 3.26, "highest_filled_state_shares": {"O": 0.95, "Si": 0.0, "Hf": 0.04, "Y": 0.0, "Ti": 0.0}, "lowest_empty_state_shares": {"O": 0.21, "Si": 0.0, "Hf": 0.02, "Y": 0.03, "Ti": 0.74}, "threshold_shift_V": -1.513, "largest_force_left_eV_per_angstrom": 0.715, "dopants": {"Ti": {"effective_coordination_number": 4.28, "oxygen_bond_angstrom": 1.857, "share_of_its_oxygens_on_Si": 0.33, "share_of_its_oxygens_on_Hf": 0.67}, "Y": {"effective_coordination_number": 5.53, "oxygen_bond_angstrom": 2.245, "share_of_its_oxygens_on_Si": 0.41, "share_of_its_oxygens_on_Hf": 0.59}}, "Si_O_Si_bridges": 43, "oxygens_on_one_Si": 11, "O_O_bonds": 0}, "structure_from_the_learned_potentials": {"cell_angstrom": [10.5, 10.5, 29.0], "elements": "O O Si O Si O O O O O Si Si O O O O O O O Si O O Si O O O O O Si O O O O Si O Si O Si O O Si O O O Si O O O Si O Si Si Si Si Si O O O O O O O O O Si Si Si Si O Si O Si O O O Hf O O O O O O O Hf Hf O O O O O Hf Hf O O O O O O Hf Hf O O Hf O Hf O O Hf Hf O Hf Hf O O Hf O Hf O O Hf O O O O O O Hf O Hf O O Hf O O O Hf O Hf Hf O O Hf Hf O Y O Y O O Y O O Y Y O O O O O O Ti O Y Ti O", "tags": "111011001000011111000100110010101011101010011011010000000011000001111111212212121112222111212211112111111221122112221222212122221122111211222112111111111111111111111", "positions_angstrom": [[9.186, 7.083, 13.971], [0.76, 5.728, 12.217], [1.237, 0.724, 9.171], [2.556, 7.418, 8.651], [0.268, 1.534, 15.031], [8.145, 1.144, 12.972], [2.048, 0.667, 7.824], [3.734, 3.728, 5.89], [1.35, 9.692, 9.787], [0.396, 8.59, 7.606], [4.088, 7.032, 8.301], [5.14, 9.681, 6.772], [4.251, 5.845, 7.213], [0.965, 2.824, 15.904], [1.849, 1.724, 10.299], [9.057, 3.684, 12.767], [0.574, 7.307, 10.131], [2.017, 5.157, 9.716], [7.866, 5.01, 7.501], [4.957, 4.532, 6.575], [5.914, 10.472, 7.973], [8.176, 0.005, 9.324], [1.022, 4.642, 8.464], [4.654, 8.32, 7.511], [3.497, 1.013, 12.114], [6.268, 9.049, 10.149], [7.579, 8.41, 7.802], [7.849, 2.363, 8.241], [8.078, 2.56, 12.237], [9.134, 9.117, 5.73], [3.802, 2.843, 15.519], [1.551, 3.405, 7.552], [6.836, 4.176, 9.892], [1.189, 8.236, 8.954], [6.098, 10.056, 12.769], [1.569, 6.246, 10.894], [5.308, 7.678, 12.085], [7.139, 3.821, 8.321], [4.458, 2.855, 10.446], [9.204, 5.132, 5.358], [4.537, 6.563, 11.233], [6.347, 9.361, 5.696], [3.873, 10.435, 6.098], [10.324, 4.104, 9.399], [6.412, 8.807, 11.747], [7.524, 7.031, 5.615], [6.482, 2.942, 12.133], [10.273, 1.255, 8.823], [2.306, 0.413, 6.24], [2.399, 3.458, 12.076], [7.704, 5.474, 5.953], [7.001, 9.549, 8.796], [0.225, 5.644, 5.746], [2.143, 3.384, 6.01], [7.676, 8.526, 6.177], [5.615, 3.677, 7.792], [6.231, 4.824, 5.546], [2.024, 1.841, 5.507], [4.863, 6.669, 9.645], [8.787, 2.177, 10.759], [0.423, 7.21, 5.29], [0.58, 5.734, 7.34], [1.295, 9.807, 5.575], [1.266, 4.502, 5.181], [0.193, 8.676, 6.015], [5.689, 3.788, 10.981], [8.957, 8.532, 13.262], [8.75, 1.502, 9.279], [7.921, 8.32, 12.019], [7.208, 0.197, 13.873], [6.291, 0.967, 14.928], [3.128, 2.329, 11.244], [9.19, 6.787, 21.984], [0.469, 2.87, 19.668], [7.44, 9.54, 23.757], [5.693, 8.251, 23.378], [3.938, 0.1, 20.18], [2.195, 4.267, 21.794], [4.011, 8.296, 16.261], [3.944, 1.857, 23.816], [9.251, 2.031, 15.277], [1.77, 4.941, 17.915], [7.441, 2.872, 19.903], [9.197, 3.008, 23.382], [0.442, 0.423, 22.283], [5.698, 4.259, 21.797], [0.446, 1.857, 23.811], [2.077, 7.876, 17.833], [0.53, 0.119, 20.036], [9.019, 2.697, 17.88], [9.191, 8.252, 23.376], [9.228, 9.245, 19.672], [3.938, 9.541, 23.752], [7.442, 7.1, 23.804], [4.002, 2.789, 19.998], [2.599, 2.658, 17.953], [3.909, 5.319, 20.029], [3.951, 8.115, 19.565], [7.442, 5.668, 22.278], [7.444, 1.368, 18.547], [7.421, 0.165, 20.179], [0.465, 8.131, 19.885], [5.716, 9.194, 19.674], [8.176, 9.487, 14.346], [2.175, 9.192, 19.649], [3.939, 7.102, 23.804], [3.942, 4.297, 23.75], [2.203, 4.008, 19.689], [9.238, 3.87, 16.133], [0.438, 9.543, 23.748], [3.941, 5.67, 22.278], [7.486, 6.704, 18.572], [7.442, 5.4, 20.149], [7.446, 1.855, 23.819], [3.943, 0.423, 22.29], [0.444, 4.298, 23.745], [2.237, 9.14, 16.082], [5.696, 9.51, 21.799], [2.193, 6.79, 21.98], [5.697, 3.006, 23.384], [2.195, 1.538, 21.996], [9.035, 0.132, 18.209], [5.692, 6.784, 21.987], [7.452, 8.117, 20.054], [2.19, 9.513, 21.794], [9.195, 4.262, 21.794], [2.195, 3.009, 23.38], [5.695, 1.534, 22.002], [4.065, 1.333, 18.597], [0.746, 1.437, 13.492], [9.193, 1.538, 21.998], [7.444, 0.42, 22.291], [0.412, 5.35, 20.145], [0.14, 5.237, 15.386], [9.042, 5.209, 18.0], [2.191, 8.254, 23.373], [5.843, 5.373, 18.053], [5.637, 4.096, 19.692], [0.441, 5.672, 22.272], [7.447, 4.296, 23.752], [9.186, 9.513, 21.797], [9.232, 3.96, 19.657], [4.102, 7.009, 17.71], [0.443, 7.102, 23.8], [0.281, 3.54, 11.476], [9.059, 7.869, 18.103], [0.445, 1.278, 18.1], [2.954, 6.889, 11.468], [7.514, 4.402, 15.574], [1.64, 10.188, 12.643], [5.945, 7.893, 18.034], [3.745, 5.313, 16.42], [5.577, 4.045, 16.255], [0.349, 6.608, 18.297], [10.375, 9.055, 12.749], [2.496, 10.467, 17.98], [1.321, 7.731, 14.944], [2.909, 10.099, 14.42], [5.044, 5.102, 11.674], [5.682, 2.677, 18.0], [0.353, 6.459, 14.105], [0.698, 0.239, 15.947], [4.306, 1.176, 14.147], [2.463, 3.838, 16.492], [5.732, 0.168, 18.235]]}, "structure_after_r2SCAN": {"cell_angstrom": [10.5, 10.5, 29.0], "elements": "O O Si O Si O O O O O Si Si O O O O O O O Si O O Si O O O O O Si O O O O Si O Si O Si O O Si O O O Si O O O Si O Si Si Si Si Si O O O O O O O O O Si Si Si Si O Si O Si O O O Hf O O O O O O O Hf Hf O O O O O Hf Hf O O O O O O Hf Hf O O Hf O Hf O O Hf Hf O Hf Hf O O Hf O Hf O O Hf O O O O O O Hf O Hf O O Hf O O O Hf O Hf Hf O O Hf Hf O Y O Y O O Y O O Y Y O O O O O O Ti O Y Ti O", "tags": "111011001000011111000100110010101011101010011011010000000011000001111111212212121112222111212211112111111221122112221222212122221122111211222112111111111111111111111", "positions_angstrom": [[8.998, 6.453, 13.688], [0.767, 5.309, 11.989], [1.32, 0.708, 9.212], [2.556, 7.418, 8.651], [0.258, 0.56, 14.432], [7.996, 0.986, 12.619], [2.048, 0.667, 7.824], [3.734, 3.728, 5.89], [1.391, 9.652, 9.803], [0.396, 8.59, 7.606], [4.088, 7.032, 8.301], [5.14, 9.681, 6.772], [4.251, 5.845, 7.213], [0.795, 1.955, 15.195], [2.114, 1.658, 10.23], [9.458, 3.297, 12.968], [0.558, 7.219, 10.052], [2.119, 5.123, 9.623], [7.866, 5.01, 7.501], [4.957, 4.532, 6.575], [5.914, 10.472, 7.973], [8.175, 0.029, 9.318], [1.022, 4.642, 8.464], [4.654, 8.32, 7.511], [3.601, 0.475, 12.032], [6.289, 8.999, 10.126], [7.579, 8.41, 7.802], [7.849, 2.363, 8.241], [8.203, 2.534, 12.283], [9.134, 9.117, 5.73], [3.788, 1.468, 15.129], [1.551, 3.405, 7.552], [6.792, 4.18, 9.881], [1.189, 8.236, 8.954], [6.418, 9.716, 12.801], [1.519, 6.112, 10.807], [5.278, 7.597, 12.041], [7.139, 3.821, 8.321], [4.687, 2.561, 10.74], [9.204, 5.132, 5.358], [4.448, 6.5, 11.222], [6.347, 9.361, 5.696], [3.873, 10.435, 6.098], [10.385, 4.086, 9.435], [6.527, 8.568, 11.675], [7.524, 7.031, 5.615], [6.748, 3.264, 12.272], [10.334, 1.266, 9.038], [2.306, 0.413, 6.24], [2.507, 2.996, 12.282], [7.704, 5.474, 5.953], [7.001, 9.549, 8.796], [0.225, 5.644, 5.746], [2.143, 3.384, 6.01], [7.676, 8.526, 6.177], [5.615, 3.677, 7.792], [6.231, 4.824, 5.546], [2.024, 1.841, 5.507], [4.83, 6.651, 9.651], [8.769, 2.327, 10.72], [0.423, 7.21, 5.29], [0.58, 5.734, 7.34], [1.295, 9.807, 5.575], [1.266, 4.502, 5.181], [0.193, 8.676, 6.015], [5.759, 3.756, 11.072], [9.021, 7.932, 13.001], [8.75, 1.527, 9.314], [7.962, 7.864, 11.747], [7.736, 0.007, 13.909], [6.574, 0.474, 14.969], [3.316, 1.945, 11.418], [9.119, 5.429, 21.376], [0.386, 1.549, 19.101], [7.369, 8.181, 23.149], [5.622, 6.892, 22.77], [3.874, -1.217, 19.561], [2.124, 2.909, 21.186], [3.983, 6.968, 15.669], [3.873, 0.499, 23.208], [9.155, 0.855, 14.714], [1.841, 3.713, 17.347], [7.385, 1.532, 19.282], [9.126, 1.65, 22.774], [0.371, -0.935, 21.675], [5.627, 2.9, 21.189], [0.375, 0.499, 23.203], [2.059, 6.596, 17.256], [0.458, -1.211, 19.429], [8.98, 1.436, 17.258], [9.12, 6.893, 22.768], [9.151, 7.935, 19.053], [3.867, 8.183, 23.144], [7.371, 5.741, 23.196], [3.891, 1.48, 19.43], [2.434, 1.348, 17.364], [3.852, 4.004, 19.434], [3.898, 6.791, 18.978], [7.371, 4.31, 21.669], [7.358, 0.083, 17.898], [7.332, -1.153, 19.529], [0.39, 6.814, 19.255], [5.645, 7.911, 19.056], [8.458, 9.031, 14.041], [2.107, 7.852, 19.064], [3.868, 5.743, 23.195], [3.871, 2.938, 23.141], [2.114, 2.702, 19.1], [9.225, 2.845, 15.661], [0.367, 8.184, 23.14], [3.87, 4.312, 21.669], [7.404, 5.416, 17.997], [7.354, 4.067, 19.552], [7.375, 0.497, 23.21], [3.872, -0.935, 21.682], [0.373, 2.94, 23.137], [2.317, 7.977, 15.612], [5.625, 8.151, 21.191], [2.122, 5.431, 21.372], [5.626, 1.647, 22.776], [2.124, 0.179, 21.387], [8.96, -1.158, 17.586], [5.621, 5.425, 21.379], [7.373, 6.802, 19.467], [2.119, 8.155, 21.186], [9.124, 2.904, 21.186], [2.124, 1.651, 22.772], [5.624, 0.176, 21.394], [3.97, 0.078, 18.014], [0.685, 0.577, 12.884], [9.122, 0.179, 21.39], [7.373, -0.938, 21.682], [0.346, 4.028, 19.52], [-0.084, 4.488, 15.288], [8.949, 3.919, 17.473], [2.12, 6.895, 22.765], [5.774, 4.083, 17.458], [5.561, 2.795, 19.102], [0.37, 4.314, 21.664], [7.376, 2.937, 23.144], [9.115, 8.154, 21.189], [9.157, 2.635, 19.085], [4.055, 5.675, 17.144], [0.372, 5.744, 23.191], [0.514, 3.137, 11.371], [8.972, 6.573, 17.501], [0.356, -0.006, 17.549], [2.849, 6.878, 11.436], [7.526, 3.306, 15.018], [1.78, 9.322, 12.277], [5.873, 6.605, 17.436], [3.747, 3.994, 15.78], [5.622, 2.71, 15.669], [0.295, 5.316, 17.628], [10.482, 8.283, 12.501], [2.421, 9.177, 17.394], [1.146, 6.755, 14.56], [3.044, 8.957, 13.984], [4.885, 5.014, 11.629], [5.57, 1.418, 17.483], [0.051, 5.582, 13.869], [0.787, -0.689, 15.313], [4.6, -0.128, 13.906], [2.482, 2.607, 15.918], [5.626, -1.108, 17.594]]}, "run_times": ["melt and quench of 2 cells with the learned potential PET-MAD, 64 runs (165 atoms): 2,120 to 9,281 s each on 4 vCPUs (AMD EPYC, Intel Xeon).", "r²SCAN relaxation, 128 runs (165 atoms): 113 to 1,138 s each on 16 vCPUs (AMD EPYC, Intel Xeon).", "HSE06 single point, 4 runs (165 atoms): 720 to 931 s each on 16 vCPUs (Intel Xeon)."]}